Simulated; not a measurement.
{"formula": "CsReH2Br8", "space_group": "C2/m", "property": "magnetic ground state among collinear orders", "method": {"name": "r²SCAN+rVV10", "program": "dft", "known_error": "On oxides and halides that come out as metals without a U in our tests, it told rightly whether a magnet has a net moment or is an antiferromagnet in 25 of 44, and gave moments to 32 of 38 that have no magnetic order. Its competing phases and elements may have used any of our builds. Put on one zero, their energies agreed within 0.13 meV per atom in nine of ten, but about one magnetic run in fifty ended in another state."}, "notes": ["The moments are spins alone, and a site's is that within a sphere whose radius is about 0.4 of its atom's shortest bond. That holds only a third to three quarters of a 4d or 5d ion's spin.", "The values with spin–orbit coupling rest on a further run, with no atom moved and the spins started along c. All the others leave it out.", "The polarisation is averaged over about 0.1 eV.", "Without a U, r²SCAN+rVV10 can turn an insulating oxide or halide with moments into a metal.", "The magnetic orders were compared without spin–orbit coupling, which is strong on Re, and can change which is lowest.", "r²SCAN+rVV10 can give a metal moments that are too large, or that the real one lacks, and can choose the wrong order."], "caution": "Some of these results are doubtful; see the notes after them.", "values": {"magnetic_order": "ferromagnetic", "kind_of_order_is_decided_in_this_method": false, "net_moment_μB_per_formula_unit": 2.0, "magnetisation_T": 0.065, "site_moments_μB": {"Re": 1.42}, "spin_polarisation_at_fermi_level_percent": 100, "whole_band_gap_of_the_insulating_spin_eV": 1.45, "with_spin_orbit": {"sizes_of_spin_moments_μB": {"Re": 1.36}, "net_spin_moment_μB_per_formula_unit": 1.95}, "without_it_on_the_same_k_points": {"sizes_of_spin_moments_μB": {"Re": 1.42}, "net_spin_moment_μB_per_formula_unit": 2.0}, "list_of_orders": [{"order": "parallel spins", "energy_meV_per_magnetic_atom": 0}, {"order": "spins opposed in none of the Re–Re pairs at 6.54 Å and all at 9.51 Å", "energy_meV_per_magnetic_atom": 2.3}, {"order": "spins opposed in 1/4 of the Re–Re pairs at 6.54 Å and none at 9.51 Å", "energy_meV_per_magnetic_atom": 22}, {"order": "spins opposed in half of the Re–Re pairs at 6.54 Å and none at 9.51 Å", "energy_meV_per_magnetic_atom": 44}, {"order": "spins opposed in all of the Re–Re pairs at 6.54 Å and all at 9.51 Å", "energy_meV_per_magnetic_atom": 56}]}, "structure": {"cell": {"a": 11.009, "b": 7.053, "c": 9.507, "beta": 105.22}, "sites": [["Cs", "2a", 0, 0, 0], ["Re", "2c", 0, 0, 0.5], ["H", "4i", 0.2876, 0, 0.7645], ["Br", "4i", 0.2294, 0, 0.5182], ["Br", "4i", 0.3253, 0, 0.9242], ["Br", "8j", 0.0328, 0.2517, 0.688]], "relaxed_in": "r²SCAN+rVV10", "starting_structure": "a calculated one from the Alexandria database"}, "ground_state": {"method": "r²SCAN+rVV10", "program": "dft", "energy_above_hull_meV_per_atom": 36}, "notes_on_the_results": {"notes": ["By their coarse meshes of k-points, the list's energies can be several meV off.", "The magnetic order is undecided, since the lowest states are too close to rank with confidence. One of them has opposed spins and no net moment, and the values are for another.", "This is the lowest state found from 12 collinear starts. The list's distances and energies, per Re, are from rougher runs with fewer k-points, on the structure relaxed from parallel spins. With the full k-points, and relaxed only where that promised a gain, the best other state lies 1.1 meV per Re higher. The list leaves out further states, from +46 up.", "The ground state's Fermi level lies about 0.5 eV below a gap of about 0.5 eV, with 1 hole between them for every 12 atoms. It is a half-metal, with its gap in the minority spin.", "Spin–orbit coupling takes the ground state's density of states at the Fermi level from 0.27 to 0.21 per eV per atom."]}}